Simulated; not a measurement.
{"formula": "KPt5", "space_group": "P6/mmm", "property": "electric field gradients and quadrupole couplings", "method": {"name": "r²SCAN", "program": "dft", "known_error": "These runs use's own PAW data, which differ from the ground state's."}, "notes": ["The gradients are for atoms at rest. Vzz is the tensor's principal value of largest size. A coupling is the size of eQVzz/h, for the isotope's tabulated quadrupole moment Q (Stone, IAEA, INDC(NDS)-0833, 2021). A site's number counts its element's sites in the structure's order.", "Spin–orbit coupling is left out, which can move the gradients at and beside Pt. In our tests it moved some heavy elements' by next to nothing, and Bi's in Bi₂Se₃ by over half."], "caution": "Some of these results are doubtful; see the notes after them.", "values": {"sites": {"K": {"Vzz_1e21_V_per_m2": 1.85, "asymmetry": 0.0, "isotope": "39K", "quadrupole_coupling_size_MHz": 2.7, "highest_NQR_line_MHz": 1.35}, "Pt1": {"Vzz_1e21_V_per_m2": -9.45, "asymmetry": 0.0, "Vzz_axis": "along c"}, "Pt2": {"Vzz_1e21_V_per_m2": 9.04, "asymmetry": 1.0}}}, "structure": {"cell": {"a": 5.471, "c": 4.305}, "sites": [["K", "1a", 0, 0, 0], ["Pt", "2c", "1/3", "2/3", 0], ["Pt", "3g", 0.5, 0, 0.5]], "relaxed_in": "r²SCAN", "starting_structure": "a calculated one from the Open Quantum Materials Database"}, "ground_state": {"method": "r²SCAN", "program": "dft", "energy_above_hull_meV_per_atom": 32, "magnetic_order": "none"}, "notes_on_the_results": {"notes": ["By Löwdin's projections in the DFT code, Pt1's d orbitals hold 9.02 electrons, and dxy + dx²−y² − (dxz + dyz)/2 − dz² is +0.33, with z along the axis of Vzz; Pt2's d orbitals hold 8.94 electrons, and dxy + dx²−y² − (dxz + dyz)/2 − dz² is −0.29, with z along the axis of Vzz. These counts move charge from anions to cations, so they compare only between sites with like neighbours, and to about 0.03 electron. A positive imbalance makes Vzz more positive, but uneven p orbitals, which aren't counted, often outweigh it.", "The gradient at Pt1 and Pt2 is what is left of large parts that cancel.", "At K, a coarser mesh of k-points may change the gradient by up to a quarter, or by 0.04 × 10²¹ V/m² where it is small.", "We haven't compared a gradient at Pt1 and Pt2 with measurement, so the known error doesn't cover it.", "Where the asymmetry is near 1, Vzz's sign and axis say little."]}, "run_times": {"this_property": ["r²SCAN single point with electric field gradients (6 atoms, 4,275 k-points): 37 s on 4 vCPUs (Intel Xeon).", "r²SCAN single point with electric field gradients on a coarser k-mesh as a check (6 atoms, 2,160 k-points): 26 s on 4 vCPUs (Intel Xeon).", "r²SCAN single point (6 atoms, 972 k-points): 21 s on 4 vCPUs (Intel Xeon).", "Together these used 5.6 vCPU-minutes."]}}